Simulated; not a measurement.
{"formula": "C9H10BrIO", "space_group": "P-1", "property": "effective masses", "method": {"name": "r²SCAN+rVV10 without spin–orbit coupling or phonons, as the bare bands' conductivity masses, averaged over each edge's carriers at 300 K", "program": "The DFT code and BoltzTraP2 26.3.1"}, "notes": ["A carrier's mass is the harmonic mean over directions.", "The distance to the next band is the least at one k-point, among the states within 0.1 eV of the edge.", "A density-of-states mass gives the effective density of states at 300 K, and can lie under the conductivity mass where a band isn't parabolic.", "Values are capped at 50 mₑ. A heavier mass is only rough, and the interpolation's noise can make it far too light.", "Coordinates of k are in the reciprocal axes of the conventional cell.", "The remaining notes are on the crystal's structure and ground state.", "In a crystal of molecules, the gap in r²SCAN+rVV10 was typically 35 to 45% narrower than by G₀W₀ in our tests."], "structure": {"cell": {"a": 7.931, "b": 8.353, "c": 8.993, "alpha": 106.12, "beta": 90.26, "gamma": 116.7}, "sites": [["C", "2i", 0.0102, 0.3094, 0.3586], ["C", "2i", -0.0077, 0.6365, 0.7741], ["C", "2i", 0.1044, 0.3192, 0.1054], ["C", "2i", 0.1092, 0.212, 0.3731], ["C", "2i", 0.2002, 0.2211, 0.1234], ["C", "2i", 0.2079, 0.1669, 0.2547], ["C", "2i", 0.2411, 0.9151, 0.3379], ["C", "2i", 0.3323, 0.0749, 0.2669], ["C", "2i", 0.473, 0.7753, 0.638], ["H", "2i", 0.0666, 0.658, 0.5483], ["H", "2i", 0.0714, 0.5621, 0.7857], ["H", "2i", 0.1042, 0.3596, 0.0009], ["H", "2i", 0.1122, 0.1728, 0.4779], ["H", "2i", 0.0973, 0.8136, 0.2764], ["H", "2i", 0.234, 0.9715, 0.4615], ["H", "2i", 0.3286, 0.8434, 0.3299], ["H", "2i", 0.3843, 0.8426, 0.6306], ["H", "2i", 0.4019, 0.666, 0.6935], ["H", "2i", 0.5116, 0.2919, 0.4804], ["O", "2i", 0.354, -0.0097, 0.1111], ["I", "2i", 0.3634, 0.1422, 0.9615], ["Br", "2i", 0.3275, 0.3337, 0.7754]], "relaxed_in": "r²SCAN+rVV10", "starting_structure": "a measured one from the Crystallography Open Database"}, "values": {"electron_mass_mₑ": 14, "electron_masses_by_direction_mₑ": {"at 14° from b": 6.3, "at 21° from the normal to the bc plane": 23, "at 8° from the normal to the ab plane": "over 50"}, "electron_density_of_states_mass_mₑ": 9.9, "effective_density_of_conduction_states_at_300_K_per_cm3": 7.8e+20, "conduction_bottom_at": "zone-boundary point k = (0.5, −0.5, 0)", "distance_to_the_next_conduction_band_eV": 0.24, "hole_mass_mₑ": 5.3, "hole_masses_by_direction_mₑ": {"at 20° from b": 2.7, "at 9° from a": 6.0, "at 6° from the normal to the ab plane": 31}, "hole_density_of_states_mass_mₑ": 6.0, "effective_density_of_valence_states_at_300_K_per_cm3": 3.7e+20, "valence_top_at": "zone-boundary point k = (0, 0.5, −0.5)", "distance_to_the_next_valence_band_eV": 0.15}, "ground_state": {"method": "r²SCAN+rVV10", "program": "dft", "energy_above_hull_meV_per_atom": 214, "magnetic_order": "none"}, "notes_on_the_results": {"notes": ["Electrons, whose edge lies at the zone-boundary point k = (0.5, −0.5, 0): 6.27 mₑ at 14° from b, 22.8 at 21° from the normal to the bc plane and 73 at 8° from the normal to the ab plane, with a harmonic mean of 13.8. Their density-of-states mass, with all bands and valleys, is 9.87 mₑ. At the edge's own wavevector, the next band lies 0.38 eV higher. Among the states within 0.1 eV of the edge, that vertical distance falls to about 0.24 eV."], "on_the_method": {"known_error": "We have no test on crystals of molecules or on bands as narrow as its electrons' and holes', whose masses depend strongly on the functional, and whose real carriers often hop as small polarons."}}, "run_times": {"this_property": ["r²SCAN+rVV10 single point with band energies, 6 runs (44 atoms, 3×3×3 k-mesh): from 7 s (bands at 7 k-points) to 30 s (bands at 320 k-points) on 16 vCPUs, summing to 1.9 min.", "BoltzTraP2, band interpolation and Boltzmann transport (44 atoms, 4 bands, 326 irreducible k-points): 6 s on 4 vCPUs (AMD EPYC).", "Together these used 31 vCPU-minutes."]}}